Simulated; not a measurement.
{"formula": "Hg2SO4", "space_group": "P2/c", "property": "relaxed structure and ground state", "method": {"name": "MS2", "program": "VASP 6.6.1", "in_general": "The crystal is relaxed with density functional theory in VASP, a plane-wave PAW code, using MS2, a meta-GGA functional, with spin. DFT starts from a learned potential's guess (PET-MAD or PET-OMat) where that lies near the starting structure, and from the starting structure too where the guess goes far. A few collinear magnetic orders are tried wherever a moment survives, and the relaxation keeps the starting symmetry unless such an order lowers it. All this is at 0 K, for perfectly ordered crystals, without zero-point energy, spin–orbit coupling, a Hubbard U or long-range dispersion forces. VASP gives the energies, forces and stresses, and our own optimiser moves the atoms and the cell, with the stress corrected for the finite cutoff. In our tests, runs on one structure settled in states up to 0.17 eV per atom apart, and volumes were up to 8% too small."}, "values": {"volume_Å3_per_atom": 17.02, "density_g_per_cm3": 6.93, "formation_energy_eV_per_atom": -0.938, "band_gap_eV": 2.32, "least_direct_gap_eV": 3.04, "magnetic_order": "none"}, "structure": {"cell": {"a": 6.28, "b": 4.505, "c": 8.426, "beta": 92.19}, "sites": [["Hg", "4g", 0.3104, 0.0705, 0.0282], ["S", "2e", 0, 0.4331, 0.25], ["O", "4g", 0.0043, 0.2321, 0.1056], ["O", "4g", 0.1969, 0.3952, 0.7613]], "relaxed_in": "MS2", "starting_structure": "a measured one from the Crystallography Open Database", "before_relaxation": {"space_group": "P2/c", "cell": {"a": 6.277, "b": 4.429, "c": 8.36, "beta": 91.7}, "sites": [["Hg", "4g", 0.3068, 0.0529, 0.0203], ["S", "2e", 0, 0.4326, 0.25], ["O", "4g", 0.0038, 0.228, 0.1058], ["O", "4g", 0.1943, 0.3901, 0.7586]]}}, "measured": ["Measured at 295 K: a = 6.277 Å, b = 4.429 Å, c = 8.360 Å and β = 91.70° (Weil, Acta Crystallographica E, 2014; COD 2239823). The relaxed volume is 2.5% larger. In the measured cell, the relaxed fractional coordinates put every atom within 0.11 Å of its measured place."], "notes_on_the_results": {"notes": ["Relaxed Hg₂SO₄: space group P2/c, 14 atoms in the primitive cell, 17.02 Å³ per atom, 6.93 g/cm³", "Neighbours: Hg has 3 O (1 at 2.18, 1 at 2.62 and 1 at 2.75 Å) and 1 Hg at 2.53 Å [HgO₃, with angles of 69, 76 and 82°; 1 more O at 2.98 Å]. S has 4 O (2 at 1.46 and 2 at 1.52 Å). O1 has 1 S at 1.52 Å and 2 Hg at 2.18 and 2.62 Å. O2 has 1 S at 1.46 Å and 1 Hg at 2.75 Å (S–O–Hg 122°).", "The strongest bonds, judged by their lengths, form chains, and the shortest contact between those is Hg–O at 2.62 Å.", "Formation energy: −0.938 eV per atom, from solid Hg (space group R-3m), orthorhombic S₈ (space group Fddd) and O₂ molecules.", "Magnetism: no moments survive from a start with parallel spins.", "Band gap (MS2): 2.32 eV, indirect, from the zone-boundary point k = (0.5, 0.5, 0) to the zone-boundary point k = (0.5, 0, 0). The least direct gap is 3.04 eV, at a point near k = (0.5, 0.1, 0). Here k is in the reciprocal axes of the conventional cell."]}, "run_times": {"this_calculation": ["VASP, MS2 single point (14 atoms, 24 k-points, spin-polarised, light settings): 4.0 min on 4 vCPUs (AMD EPYC).", "The learned potential PET-OMat, finite-difference Hessian to precondition DFT's relaxation, 2 runs (14 atoms): 10 to 12 s each on 4 vCPUs (AMD EPYC).", "VASP, MS2 relaxation, 2 runs (14 atoms): 3.1 min (24 k-points, 5 steps) and 4.0 min (90 k-points, 3 steps) on 16 vCPUs (AMD EPYC).", "VASP, MS2 single point with band energies (14 atoms, 48 k-points, bands at 122 k-points): 5.3 min on 16 vCPUs (AMD EPYC).", "Together these used 3.6 vCPU-hours."]}}